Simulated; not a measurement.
{"formula": "Ca3Ga5", "space_group": "Cmcm", "property": "shifts of the vibrations at Γ with pressure", "method": {"name": "harmonic modes at Γ, from force constants by perturbation theory in r²SCAN, in cells with 2% less and more volume, with the shape and atoms relaxed", "program": "The DFT code, with our own scripts for the modes and their slopes", "known_error": "In our only test on a metal, Sb, the slope was nearly twice the measured one, while in 14 insulators without moments, half of 62 measured slopes, all under 10 cm⁻¹ per GPa, were met within 0.4."}, "notes": ["A Grüneisen parameter is −d ln ν/d ln V, and a slope is that times the frequency over the bulk modulus, both at zero pressure and 0 K.", "In our tests, two codes' Grüneisen parameters differed by up to 0.15 for lines above 170 cm⁻¹, and mostly by up to 0.4 for those from 90 to 150, and none under 90 was compared. For a line near 90 cm⁻¹ that pressure softens fast, they were −5.9 and −4.4.", "In our tests on 20 non-magnetic metals in r²SCAN, 1.5 times the k-points along each axis changed the highest line's Grüneisen parameter by 3% or less in 18, and by 10 and 14% in the other two.", "The k-points can move a metal's low modes far: in our tests a denser mesh raised one by half in one metal, and made a large imaginary one real in another."], "caution": "Some of these results are doubtful; see the notes after them.", "values": {"highest_mode_slope_cm-1_per_GPa": 6.0, "highest_mode_gruneisen_parameter": 1.46, "least_gruneisen_parameter_of_modes_from_50_cm-1": 0.7, "modes": [{"frequency_cm-1": 57, "symmetry": "B1u", "allowed_in": "infrared", "gruneisen_parameter": 0.7, "slope_cm-1_per_GPa": 0.7, "kinetic_energy_and_motion": "Ga 87%"}, {"frequency_cm-1": 61, "symmetry": "Au", "allowed_in": "neither Raman nor infrared", "gruneisen_parameter": 1.6, "slope_cm-1_per_GPa": 1.8, "kinetic_energy_and_motion": "Ga 86%"}, {"frequency_cm-1": 69, "symmetry": "Ag", "allowed_in": "Raman", "gruneisen_parameter": 1.5, "slope_cm-1_per_GPa": 2.0, "kinetic_energy_and_motion": "Ga 63%, Ca 37%"}, {"frequency_cm-1": 81, "symmetry": "B1g", "allowed_in": "Raman", "gruneisen_parameter": 1.1, "slope_cm-1_per_GPa": 1.8, "kinetic_energy_and_motion": "Ga 73%, Ca 27%"}, {"frequency_cm-1": 87, "symmetry": "B2u", "allowed_in": "infrared", "gruneisen_parameter": 1.7, "slope_cm-1_per_GPa": 2.8, "kinetic_energy_and_motion": "Ga 90%"}, {"frequency_cm-1": 90, "symmetry": "B3g", "allowed_in": "Raman", "gruneisen_parameter": 1.1, "slope_cm-1_per_GPa": 1.9, "kinetic_energy_and_motion": "Ga 96%"}, {"frequency_cm-1": 101, "symmetry": "B3g", "allowed_in": "Raman", "gruneisen_parameter": 1.2, "slope_cm-1_per_GPa": 2.2, "kinetic_energy_and_motion": "Ga 64%, Ca 36%"}, {"frequency_cm-1": 101, "symmetry": "B2g", "allowed_in": "Raman", "gruneisen_parameter": 1.0, "slope_cm-1_per_GPa": 1.9, "kinetic_energy_and_motion": "Ga 100%"}, {"frequency_cm-1": 105, "symmetry": "Ag", "allowed_in": "Raman", "gruneisen_parameter": 1.1, "slope_cm-1_per_GPa": 2.3, "kinetic_energy_and_motion": "Ga 100%"}, {"frequency_cm-1": 106, "symmetry": "B1g", "allowed_in": "Raman", "gruneisen_parameter": 1.2, "slope_cm-1_per_GPa": 2.3, "kinetic_energy_and_motion": "Ga 93%"}, {"frequency_cm-1": 107, "symmetry": "B2u", "allowed_in": "infrared", "gruneisen_parameter": 1.3, "slope_cm-1_per_GPa": 2.6, "kinetic_energy_and_motion": "Ga 79%, Ca 21%"}, {"frequency_cm-1": 110, "symmetry": "B3u", "allowed_in": "infrared", "gruneisen_parameter": 1.4, "slope_cm-1_per_GPa": 3.0, "kinetic_energy_and_motion": "Ga 88%"}, {"frequency_cm-1": 117, "symmetry": "B3g", "allowed_in": "Raman", "gruneisen_parameter": 1.2, "slope_cm-1_per_GPa": 2.6, "kinetic_energy_and_motion": "Ga 86%"}, {"frequency_cm-1": 121, "symmetry": "Ag", "allowed_in": "Raman", "gruneisen_parameter": 1.2, "slope_cm-1_per_GPa": 2.8, "kinetic_energy_and_motion": "Ga 68%, Ca 32%"}, {"frequency_cm-1": 126, "symmetry": "B1u", "allowed_in": "infrared", "gruneisen_parameter": 1.5, "slope_cm-1_per_GPa": 3.5, "kinetic_energy_and_motion": "Ga 79%, Ca 21%"}, {"frequency_cm-1": 130, "symmetry": "B2u", "allowed_in": "infrared", "gruneisen_parameter": 1.3, "slope_cm-1_per_GPa": 3.2, "kinetic_energy_and_motion": "Ga 78%, Ca 22%"}, {"frequency_cm-1": 136, "symmetry": "B3g", "allowed_in": "Raman", "gruneisen_parameter": 1.7, "slope_cm-1_per_GPa": 4.3, "kinetic_energy_and_motion": "Ga 66%, Ca 34%"}, {"frequency_cm-1": 137, "symmetry": "Ag", "allowed_in": "Raman", "gruneisen_parameter": 1.5, "slope_cm-1_per_GPa": 4.0, "kinetic_energy_and_motion": "Ga 80%, Ca 20%"}, {"frequency_cm-1": 139, "symmetry": "B1u", "allowed_in": "infrared", "gruneisen_parameter": 1.3, "slope_cm-1_per_GPa": 3.5, "kinetic_energy_and_motion": "Ga 86%"}, {"frequency_cm-1": 149, "symmetry": "B1u", "allowed_in": "infrared", "gruneisen_parameter": 1.7, "slope_cm-1_per_GPa": 4.9, "kinetic_energy_and_motion": "Ca 53%, Ga 47%"}, {"frequency_cm-1": 156, "symmetry": "B2g", "allowed_in": "Raman", "gruneisen_parameter": 1.9, "slope_cm-1_per_GPa": 5.5, "kinetic_energy_and_motion": "Ca 79%, Ga 21%"}, {"frequency_cm-1": 156, "symmetry": "B3g", "allowed_in": "Raman", "gruneisen_parameter": 1.5, "slope_cm-1_per_GPa": 4.6, "kinetic_energy_and_motion": "Ca 78%, Ga 22%"}, {"frequency_cm-1": 156, "symmetry": "B3u", "allowed_in": "infrared", "gruneisen_parameter": 1.3, "slope_cm-1_per_GPa": 3.9, "kinetic_energy_and_motion": "Ca 77%, Ga 23%"}, {"frequency_cm-1": 158, "symmetry": "B1g", "allowed_in": "Raman", "gruneisen_parameter": 1.4, "slope_cm-1_per_GPa": 4.2, "kinetic_energy_and_motion": "Ca 61%, Ga 39%"}, {"frequency_cm-1": 160, "symmetry": "B2u", "allowed_in": "infrared", "gruneisen_parameter": 1.6, "slope_cm-1_per_GPa": 4.8, "kinetic_energy_and_motion": "Ca 56%, Ga 44%"}, {"frequency_cm-1": 163, "symmetry": "B1u", "allowed_in": "infrared", "gruneisen_parameter": 1.5, "slope_cm-1_per_GPa": 4.6, "kinetic_energy_and_motion": "Ca 52%, Ga 48%"}, {"frequency_cm-1": 164, "symmetry": "B1g", "allowed_in": "Raman", "gruneisen_parameter": 1.7, "slope_cm-1_per_GPa": 5.4, "kinetic_energy_and_motion": "Ca 84%, Ga 16%"}, {"frequency_cm-1": 170, "symmetry": "B2u", "allowed_in": "infrared", "gruneisen_parameter": 1.51, "slope_cm-1_per_GPa": 4.9, "kinetic_energy_and_motion": "Ca 59%, Ga 41%"}, {"frequency_cm-1": 172, "symmetry": "Ag", "allowed_in": "Raman", "gruneisen_parameter": 1.46, "slope_cm-1_per_GPa": 4.8, "kinetic_energy_and_motion": "Ca 58%, Ga 42%"}, {"frequency_cm-1": 176, "symmetry": "Au", "allowed_in": "neither Raman nor infrared", "gruneisen_parameter": 1.67, "slope_cm-1_per_GPa": 5.6, "kinetic_energy_and_motion": "Ca 71%, Ga 29%"}, {"frequency_cm-1": 180, "symmetry": "Ag", "allowed_in": "Raman", "gruneisen_parameter": 1.61, "slope_cm-1_per_GPa": 5.5, "kinetic_energy_and_motion": "Ga 74%, Ca 26%"}, {"frequency_cm-1": 181, "symmetry": "B3u", "allowed_in": "infrared", "gruneisen_parameter": 1.67, "slope_cm-1_per_GPa": 5.7, "kinetic_energy_and_motion": "Ca 69%, Ga 31%"}, {"frequency_cm-1": 181, "symmetry": "B2u", "allowed_in": "infrared", "gruneisen_parameter": 1.48, "slope_cm-1_per_GPa": 5.1, "kinetic_energy_and_motion": "Ga 55%, Ca 45%"}, {"frequency_cm-1": 183, "symmetry": "B1u", "allowed_in": "infrared", "gruneisen_parameter": 1.7, "slope_cm-1_per_GPa": 5.9, "kinetic_energy_and_motion": "Ca 88%"}, {"frequency_cm-1": 187, "symmetry": "B3g", "allowed_in": "Raman", "gruneisen_parameter": 1.77, "slope_cm-1_per_GPa": 6.3, "kinetic_energy_and_motion": "Ga 77%, Ca 23%"}, {"frequency_cm-1": 192, "symmetry": "Ag", "allowed_in": "Raman", "gruneisen_parameter": 1.75, "slope_cm-1_per_GPa": 6.4, "kinetic_energy_and_motion": "Ca 56%, Ga 44%"}, {"frequency_cm-1": 195, "symmetry": "B3g", "allowed_in": "Raman", "gruneisen_parameter": 1.66, "slope_cm-1_per_GPa": 6.2, "kinetic_energy_and_motion": "Ca 56%, Ga 44%"}, {"frequency_cm-1": 200, "symmetry": "B1u", "allowed_in": "infrared", "gruneisen_parameter": 1.68, "slope_cm-1_per_GPa": 6.4, "kinetic_energy_and_motion": "Ga 66%, Ca 34%"}, {"frequency_cm-1": 201, "symmetry": "Au", "allowed_in": "neither Raman nor infrared", "gruneisen_parameter": 1.54, "slope_cm-1_per_GPa": 5.9, "kinetic_energy_and_motion": "Ga 85%"}, {"frequency_cm-1": 201, "symmetry": "B3u", "allowed_in": "infrared", "gruneisen_parameter": 1.53, "slope_cm-1_per_GPa": 5.8, "kinetic_energy_and_motion": "Ga 83%, Ca 17%"}, {"frequency_cm-1": 205, "symmetry": "Ag", "allowed_in": "Raman", "gruneisen_parameter": 1.62, "slope_cm-1_per_GPa": 6.3, "kinetic_energy_and_motion": "Ca 71%, Ga 29%"}, {"frequency_cm-1": 207, "symmetry": "B2u", "allowed_in": "infrared", "gruneisen_parameter": 1.62, "slope_cm-1_per_GPa": 6.3, "kinetic_energy_and_motion": "Ca 62%, Ga 38%"}, {"frequency_cm-1": 207, "symmetry": "B3g", "allowed_in": "Raman", "gruneisen_parameter": 1.72, "slope_cm-1_per_GPa": 6.7, "kinetic_energy_and_motion": "Ca 55%, Ga 45%"}, {"frequency_cm-1": 212, "symmetry": "B2g", "allowed_in": "Raman", "gruneisen_parameter": 1.46, "slope_cm-1_per_GPa": 5.9, "kinetic_energy_and_motion": "Ga 79%, Ca 21%"}, {"frequency_cm-1": 215, "symmetry": "B1g", "allowed_in": "Raman", "gruneisen_parameter": 1.46, "slope_cm-1_per_GPa": 6.0, "kinetic_energy_and_motion": "Ga 78%, Ca 22%"}], "bulk_modulus_GPa": 53, "percent_change_of_axes_for_1_percent_of_volume": {"a": 0.3, "b": 0.35, "c": 0.35}}, "structure": {"cell": {"a": 4.424, "b": 10.715, "c": 14.946}, "sites": [["Ca", "4c", 0, 0.1294, 0.25], ["Ca", "8f", 0, 0.4107, 0.1094], ["Ga", "4c", 0, 0.8353, 0.25], ["Ga", "8f", 0, 0.116, 0.0335], ["Ga", "8f", 0, 0.2922, 0.5996]], "relaxed_in": "r²SCAN", "starting_structure": "a calculated one from the Materials Project"}, "ground_state": {"method": "r²SCAN", "program": "dft", "energy_above_hull_meV_per_atom": 0, "magnetic_order": "none"}, "notes_on_the_results": {"notes": ["If it's really a metal, free electrons largely hide the infrared lines.", "A separate calculation of its harmonic spectrum, by frozen waves, found no imaginary mode at its own wavevectors."]}, "run_times": {"this_property": ["r²SCAN relaxation in a fixed cell, 6 runs (16 atoms, 288 k-points): from 8 s (1 step) to 34 s (4 steps) on 16 vCPUs, summing to 2.2 min.", "r²SCAN DFPT Γ-point phonons with their ground state, 3 runs (16 atoms, 288 k-points): 54 to 81 min each on 16 vCPUs (Intel Xeon), summing to 3.4 h.", "Together these used 56 vCPU-hours."]}}